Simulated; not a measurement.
{"formula": "Nb2Pt3", "space_group": "Immm", "property": "vacancy", "of": {"defect": "Pt vacancy", "site": ["Pt", "4i", 0, 0, 0.1977], "charge": 0}, "method": {"name": "r²SCAN supercell, relaxed in a fixed cell", "program": "dft", "known_error": "In 25 pure metals the vacancy's energy was 0.3 eV from the measured one on average and up to 1.1 eV off; no alloy or metallic compound was checked, and of magnetic compounds only two oxides, whose O vacancies were 0.3 and 0.9 eV too high."}, "notes": ["It is in a supercell of 50 atoms that repeats every 9.5 Å.", "In the compound the chemical potential of Pt is at most its element's, and wherever it is lower, the vacancy costs less by as much.", "An element's sites are numbered in the order in which the structure lists them.", "The values leave out spin–orbit coupling."], "values": {"formation_energy_with_its_atom_put_in_its_element_eV": 2.44, "the_same_with_no_atom_moved_eV": 2.62, "element_as": "fcc Pt (space group Fm-3m)", "change_of_net_moment_muB": 0.0}, "structure": {"cell": {"a": 2.796, "b": 4.02, "c": 14.281}, "sites": [["Nb", "4i", 0, 0, 0.3933], ["Pt", "2a", 0, 0, 0], ["Pt", "4i", 0, 0, 0.1977]], "relaxed_in": "r²SCAN", "starting_structure": "a calculated one from the Alexandria database"}, "ground_state": {"method": "r²SCAN", "program": "dft", "energy_above_hull_meV_per_atom": 21, "magnetic_order": "none"}, "notes_on_the_results": {"notes": ["Of the sites that DFT relaxed, the cheapest is Pt2.", "Relaxing moves the nearest atoms: 5 Nb by 0.05 Å inwards on average; 7 Pt by 0.04 Å inwards on average.", "A learned potential (PET-OMat) gave DFT its first guesses, and found no other low minimum by pushing the atoms around this vacancy. Also relaxed: Pt1, 1.05 eV higher (its largest move is Pt's 0.11 Å)."]}, "run_times": {"this_property": ["The learned potential PET-OMat, relaxations of a supercell with a vacancy (49 atoms, 2 defect positions): 21 s on 16 vCPUs (AMD EPYC).", "r²SCAN relaxation in a fixed cell, 3 runs (3×3×3 k-mesh): from 2.3 min to 11 min (both of those: 49 atoms, 4 steps) on 16 vCPUs (AMD EPYC), summing to 22 min.", "r²SCAN single point, 8 runs: from 29 s (5 atoms, 1,800 k-points) to 24 min (49 atoms, 180 k-points) on 16 vCPUs, summing to 63 min.", "r²SCAN single point (5 atoms, 270 k-points): 7 s on 4 vCPUs (AMD EPYC).", "Together these used 23 vCPU-hours.", "Its runs, timed or not, include those on the perfect crystal, but not any shared ones behind its element's energy."]}}